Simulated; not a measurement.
{"formula": "CaPtP2", "space_group": "P2/m", "property": "Bader charges", "method": {"name": "r²SCAN, with Bader's analysis of the density", "program": "our DFT code", "known_error": "In our tests on over 100 crystals, our DFT code's and VASP's mean charges of an element differed by 0.01 e in the median, and by about 0.3 e at most, in perchlorates, where our DFT code's match a calculation with all the electrons."}, "notes": ["A Bader charge is not an oxidation state: in a salt it's usually smaller, and in an alloy it also counts how the atoms share the space.", "Our own script averages the atoms' charges, and gives any maximum of the density on a bond between two like atoms of a non-metal or metalloid to those atoms.", "Electrons between the atoms, as in an electride, count as an atom's unless the density has a maximum there.", "The values leave out spin–orbit coupling."], "values": {"mean_charges_e": {"Ca": 1.46, "Pt": -0.57, "P": -0.44}, "mean_basin_volumes_Å3": {"Ca": 13.5, "Pt": 24.6, "P": 21.0}}, "structure": {"cell": {"a": 4.534, "b": 3.849, "c": 4.605, "beta": 95.64}, "sites": [["Ca", "1a", 0, 0, 0], ["Pt", "1g", 0.5, 0, 0.5], ["P", "2n", 0.2272, 0.5, 0.619]], "relaxed_in": "r²SCAN", "starting_structure": "a calculated one from the Alexandria database"}, "ground_state": {"method": "r²SCAN", "program": "our DFT code", "energy_above_hull_meV_per_atom": 84, "magnetic_order": "none"}, "run_times": {"this_property": ["Our DFT code, r²SCAN single point with Bader charges (4 atoms, 2,662 k-points): 12 s on 16 vCPUs (AMD EPYC)."]}}